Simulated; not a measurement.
{"step": "Al(N(CH3)2)3* + ZrBr4* → Al(N(CH3)2)3Br* + ZrBr3*", "face": "D0₂₃-ZrAl₃(110)", "about": "Part of a network of reactions for the thermal atomic layer deposition of ZrAl3 on itself. The slab was cut from the crystal at rev-vdW-DF2's lattice (a = 4.007, c = 17.296 Å), and is 8.6 Å thick, with its lowest 57% of atoms held and Al outermost. In rev-vdW-DF2 it had the lowest surface energy of 26 endings of 5 low-index faces that aren't polar, each in its smallest cell, at chemical potentials midway between those of the film's equilibria with its two neighbouring solids. In rev-vdW-DF2's tests of this slab with Cl, CO and an adatom, a finer k-mesh than the energies' moved an energy of adsorption by up to 0.03 eV (1.9%), a wider cell (where the site was the same) by 0.01 eV (0.7%), and more held layers by 0.05 eV (3.6%), where the percentages are of those energies' mean size. The film is taken to be this form of the crystal, though it may grow in another, or be amorphous.", "method": "Plane-wave PAW DFT in our DFT code. rev-vdW-DF2 made the structures and vibrations, from starts that learned potentials proposed, and r²SCAN+rVV10, optB88-vdW and RPBE are single points on those structures. optB88-vdW is close kin to rev-vdW-DF2, so their agreement shows little, and RPBE has no dispersion, so it binds large fragments too weakly. A star marks what is adsorbed. Each fragment is alone in its cell on a clean face, where a film that grows is crowded and rough. Energies are electronic, with no zero-point energy unless they say so. The slab is Al110Zr30, with its lowest 80 atoms held, in a cell of 2.45 nm² by 27.5 Å, with a dipole correction. Its k-mesh is 2×2 shifted for structures and 2×2 shifted for energies, which are extrapolated from a Gaussian smearing of 0.2 eV. Each energy had a search for lower electronic states. rev-vdW-DF2's also tested for a magnet, and the other methods have spin only where it found one. Wavenumbers are with the slab held still, so by the reduced mass the stretch of a bond to one of its atoms is too low, by up to about half where that atom is much the lighter. Reactants and products are each at their lowest found, and apart, from runs that aren't among those timed here. For a metal complex that any cycle doses, a whole silane, H2, O2, O3 and N2O, that is only among the forms in which it lands from the gas. Atoms count as bonded within 1.22 times the sum of their covalent radii plus 0.1 Å, and hollows of different stacking aren't told apart.", "search": "The learned potential PET-MAD began 18 scans and 40 guesses with the bonds half made, and refined the lowest, which it also tried at 24 other places. Another learned potential climbed from 32 copies of the lowest tops. DFT tried 3 of the lowest paths, and a lower one may exist. Moves between sites and conformers are taken to be faster than the step. One calculator jumped between all these structures, which is the likely cause of any warning on its trajectory's energy.", "known_errors": ["Against 15 barriers of small molecules on Ru, Rh, Ir and NiAl, derived from measurements (three are those of functionals that match molecular beams, one of them RPBE), the mean absolute error was 0.41 eV (46% of the mean size) in rev-vdW-DF2, 0.50 (55%) in r²SCAN+rVV10, 0.35 (39%) in optB88-vdW and 0.16 (18%) in RPBE. On average rev-vdW-DF2 put the 7 from the gas 0.56 eV (77%) too low, the 5 splittings on the surface 0.29 eV (31%) too low and the 3 recombinations 0.28 eV (22%) too high. In rev-vdW-DF2, 29 differences between them of over 0.2 eV (0.87 on average) were 58% off, and 86% had the right sign. So rev-vdW-DF2 missed our pass mark (0.2 eV and 25%, with differences under 50% off and 85% right in sign). RPBE met it. Trends between faces are barely tested. No measured case had a halogen, a precursor or a large ligand, or was on Mo or a silicide.", "In all 26 whole reactions that were checked against tabulated enthalpies (of metal halides, carbonyls and RuO₄), all four methods put the way from the gaseous precursor to the film too far uphill, by a mean 1.6 to 1.9 eV a molecule (47% to 57% of the mean size). Their spread doesn't show this error, and how it's shared among the steps is unknown.", "A random 162 steps were searched again on PET-MAD alone, about three times as hard and from another seed. In rev-vdW-DF2 its top was over 0.1 eV lower (about 14% of a typical barrier) in 24, and that much higher in 11. Only 10 of the lower ones were converged saddles that lead to the products, and those were at most 0.5 eV lower.", "As a test of the program alone, VASP made r²SCAN+rVV10 single points on the same structures for 1099 steps of smaller fragments without spin. Its barriers differed from our DFT code's by a mean 0.004 eV (0.6% of their mean size), and by at most 0.03."], "outcome": "The top is a saddle that was converged on DFT's forces, with a negative curvature along its mode. DFT relaxations from its two sides gave the structures before and after it. Those could stop at 0.05 eV/Å, so either may be a shelf and no true minimum.", "top_above_the_reactants_eV": {"rev-vdW-DF2": 1.38, "r²SCAN+rVV10": 1.44, "optB88-vdW": 1.28, "RPBE": 1.2, "range": "0.24 eV, 18% of their mean size (0.16 eV without RPBE)"}, "reaction_energy_eV": {"rev-vdW-DF2": 0.85, "r²SCAN+rVV10": 0.93, "optB88-vdW": 0.78, "RPBE": 0.93, "range": "0.15 eV, 17% of their mean size (0.15 eV without RPBE)", "signs": "agree"}, "rates": {"about": "By transition-state theory, at kT/h over the highest in free energy of the top and the two sides, with no tunnelling, diffusion or count of equivalent paths. Where two fragments meet, a constant is per site, and is to be multiplied by both coverages. The adsorbate's atoms vibrate harmonically on a rigid slab, with imaginary modes and those under 50 cm⁻¹ raised to that, which understates the entropy of what is loosely bound.", "°C": [200, 300, 400], "forward": {"rev-vdW-DF2_zero_point_change_to_the_top_eV": 0.01, "rev-vdW-DF2_prefactor_over_the_top_at_300_°C_per_s": "2.2e+13", "log10_rate_constant_per_s": {"rev-vdW-DF2": [-1.4, 1.2, 3.0], "r²SCAN+rVV10": [-2.1, 0.7, 2.6], "optB88-vdW": [-0.4, 2.0, 3.7], "RPBE": [0.5, 2.7, 4.3], "range": [2.6, 2.0, 1.7], "range_without_RPBE": [1.7, 1.3, 1.1]}}, "backward": {"rev-vdW-DF2_zero_point_change_to_the_top_eV": -0.05, "rev-vdW-DF2_prefactor_over_the_top_at_300_°C_per_s": "4.9e+13", "log10_rate_constant_per_s": {"rev-vdW-DF2": [8.5, 9.5, 10.2], "r²SCAN+rVV10": [8.7, 9.7, 10.3], "optB88-vdW": [8.8, 9.7, 10.4], "RPBE": [11.2, 11.7, 12.0], "range": [2.7, 2.2, 1.8], "range_without_RPBE": [0.3, 0.2, 0.2]}}}, "in_rev-vdW-DF2": {"apart": {"Al(N(CH3)2)3*": "Al to 2 Al and 1 Zr; N to 1 Al (×2)", "ZrBr4*": "Zr to 4 Al and 1 Zr; Br to 1 Al (×4)", "Al(N(CH3)2)3Br*": "Al to 1 Al; N to 1 Al (×3)", "ZrBr3*": "Zr to 4 Al and 1 Zr; Br to 1 Al (×3)"}, "along_the_path": {"before": {"eV_against_the_top_on_the_structures_mesh": -0.95, "parting_Zr29–Br31_Å": 2.71, "forming_Al1–Br31_Å": 5.0, "bonded": "Al to 2 Al and 1 Zr; N to 1 Al (×2); Zr to 5 Al; Br to 1 Al (×4)"}, "top": {"eV_against_the_top_on_the_structures_mesh": 0.0, "parting_Zr29–Br31_Å": 5.14, "forming_Al1–Br31_Å": 3.13, "bonded": "Al to 2 Al; N to 1 Al (×2); Zr to 5 Al; Br to 1 Al (×3)"}, "after": {"eV_against_the_top_on_the_structures_mesh": -0.53, "parting_Zr29–Br31_Å": 6.74, "forming_Al1–Br31_Å": 2.35, "bonded": "N to 1 Al (×2); Zr to 5 Al; Br to 1 Al (×2)"}}, "at_the_top": {"bonds_to_the_slab_Å": {"Al1–Al(s)": [2.95, 2.98], "N6–Al(s)": [2.05], "N15–Al(s)": [1.99], "Zr29–Al(s)": [2.85, 2.9, 2.97, 3.06, 3.17], "Br31–Al(s)": [2.42], "Br32–Al(s)": [2.6], "Br33–Al(s)": [2.59]}, "own_bonds_Å": {"Al1–N6": 1.94, "C2–N6": 1.49, "N6–C7": 1.49, "Al1–N15": 1.97, "C11–N15": 1.49, "N15–C16": 1.48, "Al1–N24": 1.82, "C20–N24": 1.45, "N24–C25": 1.46, "Zr29–Br30": 2.52, "Zr29–Br32": 2.74, "Zr29–Br33": 2.73}, "bader_charge_e": -1.79, "bader_charges_e": {"Al1": 2.13, "C2": 0.27, "N6": -1.52, "C7": 0.29, "C11": 0.28, "N15": -1.53, "C16": 0.28, "C20": 0.36, "N24": -1.38, "C25": 0.35, "Zr29": 1.45, "Br30": -0.57, "Br31": -0.78, "Br32": -0.71, "Br33": -0.72}, "work_function_eV": {"clean": 4.21, "with_it": 4.12}, "largest_move_of_a_slab_atom_Å": 0.29, "wavenumbers_cm-1": "40i 23 33 34 40 43 54 57 63 65 76 88 90 99 102 117 120 134 142 160 166 171 187 192 195 204 212 223 226 240 250 251 263 278 284 319 338 352 372 391 449 481 512 543 615 875 877 966 1004 1007 1052 1060 1067 1077 1081 1087 1120 1127 1130 1141 1198 1199 1248 1372 1383 1394 1401 1404 1405 1412 1418 1421 1426 1433 1436 1439 1449 1451 1455 1456 1469 2838 2846 2848 2861 2882 2892 2903 2905 2948 2957 2962 2966 2996 2999 3003 3024 3025 3041", "structure_Å": "Al1 0.00 0.00 2.45; C2 2.53 -1.22 2.62; H3 2.02 -2.08 2.17; H4 2.50 -1.32 3.71; H5 3.60 -1.25 2.32; N6 1.92 0.06 2.17; C7 2.73 1.17 2.72; H8 2.66 1.22 3.82; H9 2.41 2.13 2.30; H10 3.79 1.03 2.45; C11 -0.28 2.90 2.75; H12 -0.20 2.72 3.84; H13 -0.92 3.78 2.58; H14 0.71 3.13 2.34; N15 -0.86 1.72 2.06; C16 -2.27 1.62 2.51; H17 -2.78 0.77 2.02; H18 -2.82 2.55 2.26; H19 -2.32 1.49 3.61; C20 0.46 -0.50 5.26; H21 0.71 -1.56 5.48; H22 1.40 0.04 5.06; H23 0.04 -0.06 6.19; N24 -0.49 -0.35 4.17; C25 -1.76 -0.94 4.54; H26 -2.48 -0.93 3.70; H27 -2.22 -0.40 5.39; H28 -1.65 -2.00 4.84; Zr29 1.93 -7.45 1.42; Br30 0.02 -6.79 2.92; Br31 -0.62 -3.06 2.24; Br32 2.54 -9.81 2.67; Br33 4.35 -6.62 2.38; Al(s) -0.61 1.72 0.09; Al(s) 1.81 0.21 0.13; Al(s) 2.06 -7.51 -1.43; Al(s) 2.11 -10.11 0.13; Al(s) -0.30 -8.63 -0.01; Al(s) 4.43 -6.36 -0.19; Al(s) 2.02 -4.91 -0.28; Al(s) -0.42 -3.43 -0.15"}}, "notes": ["Whatever has over nine atoms other than H is in a wider cell than the rest. Each energy is taken against its own cell's clean slab."], "run_times": ["a search for a fragment's poses with the learned potential PET-MAD (168 atoms): 2,512 s on 16 vCPUs (AMD EPYC).", "a search for a step's saddles with the learned potential PET-MAD (173 atoms): 6,725 s on 16 vCPUs (Intel Xeon).", "rev-vdW-DF2 search for a saddle and its ends in our DFT code, with the learned potential PET-MAD choosing the steps, 2 runs (173 atoms): 1,523 to 2,019 s each on 16 vCPUs (AMD EPYC, Intel Xeon).", "rev-vdW-DF2 relaxation of a slab in our DFT code (140 atoms): 65 s on 16 vCPUs (AMD EPYC).", "rev-vdW-DF2 single point on a slab in our DFT code, with a search for lower electronic states, 3 runs (140 to 173 atoms): 54 to 444 s each on 16 vCPUs (AMD EPYC, Intel Xeon).", "r²SCAN+rVV10 single point on a slab in our DFT code, with a search for lower electronic states, 2 runs (140 to 173 atoms): 318 to 419 s each on 16 vCPUs (Intel Xeon).", "optB88-vdW single point on a slab in our DFT code, with a search for lower electronic states, 2 runs (140 to 173 atoms): 80 to 87 s each on 16 vCPUs (AMD EPYC, Intel Xeon).", "RPBE single point on a slab in our DFT code, with a search for lower electronic states, 2 runs (140 to 173 atoms): 33 to 48 s each on 16 vCPUs (AMD EPYC).", "searches for saddles and their ends with a learned potential, and not DFT (173 atoms): 30 s on one shared H100.", "rev-vdW-DF2 force constants of an adsorbate by finite differences in our DFT code, 6 runs (173 atoms): 907 to 3,952 s each on 16 vCPUs (AMD EPYC, Intel Xeon)."]}